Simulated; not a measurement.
{"material": "amorphous Zr₀.₉Mg₀.₁O₁.₉ on GaN", "family": "amorphous insulators on GaN and silicon carbide", "design": {"channel": "GaN", "host": "Zr", "guest": "Mg", "share": 0.1, "nitrogen": 0}, "what": "one cell of amorphous Zr₀.₉Mg₀.₁O₁.₉", "formula": "Mg4Zr32O68", "method": "Quenched from the melt with the learned potential PET-MAD, which also gave the vibrations, and relaxed with its cell in r²SCAN (our DFT code). The gap with vibrations is from one snapshot, so its difference from the gap at rest is noisy. A gap is at Γ. It passes over one filled level for every 20 anions, and up to as many empty ones that are spread over fewer than ten atoms. The optical permittivity is from r²SCAN in VASP.", "check_against_measurements": {"summary": "Barriers for holes were compared with 18 photoemission values from three groups, mostly of simple oxides on GaN. A change of insulator within one group's values was 0.63 eV off, against 1.03 eV for predicting no change, but among the metal oxides alone it was hardly better than predicting no change. Barriers for electrons failed the same check (1.6 eV off, no better than no change), and oxynitrides, the interface's own dipole and the other properties are unchecked.", "properties": {"barrier for holes": {"bar": "missed, with an error in a change of 0.63 eV, where 0.5 was allowed and predicting no change gives 1.03", "least_change_taken_as_resolved": "0.65 eV"}}, "failed": {"barrier for electrons": "an error in a change of 1.63 eV, against a bar of 0.50 and 1.60 for predicting no change"}}, "known_limit": "Against 12 measured cases on GaN and SiC, ten of this method's conduction edges were within about 0.8 eV, as often high as low. MgO's was about 3 eV too low, and that of an oxide of Al and Ti 1.5 eV too high. So a change in the barrier for electrons between insulators was no better than predicting none.", "caveats": ["By our own rule, a cell is partly crystallised if its cations' strongest Bragg peak is over half a perfect crystal's. Glassy ones have 0.15 to 0.4 of it, and some lie between.", "The hybrid's gaps of these glasses can miss those of real films by about 2 eV either way. Silica's is 9.9 eV against a measured 8.9 (Afanas'ev and Stesmans, 2000), and MgO's barriers on GaN are 2.3 eV for holes and 0.1 for electrons, against a measured 1.2 and 2.8 (Supardan and colleagues, 2019)."], "quench_ps": 13.8, "partly_crystallised": false, "density_g_cm3": 5.195, "optical_permittivity_zz": 4.466, "gap_ev": {"r2scan": 4.264, "hse06": 5.354, "dielectric_dependent_pbe0": 5.871, "dielectric_dependent_pbe0_with_vibrations": 5.621}, "cations": {"Mg": {"anions_around": 5.5, "median_bond_angstrom": 2.07}, "Zr": {"anions_around": 6.5, "median_bond_angstrom": 2.129}}, "largest_force_left_ev_angstrom": 0.037, "structure_from_learned_potential": {"lattice_angstrom": [[10.987, 0.0, 0.0], [0.0, 10.987, 0.0], [0.0, 0.0, 10.987]], "sites_fractional": [["O", 0.9481, 0.9815, 0.0678], ["Zr", 0.8297, 0.1682, 0.4543], ["Zr", 0.5233, 0.5907, 0.0132], ["O", 0.0181, 0.7986, 0.5114], ["Zr", 0.0821, 0.626, 0.7392], ["O", 0.5624, 0.1657, 0.05], ["O", 0.5915, 0.9334, 0.9576], ["Zr", 0.0814, 0.3369, 0.3931], ["O", 0.9713, 0.3427, 0.2459], ["O", 0.1525, 0.1362, 0.6213], ["Zr", 0.4197, 0.6613, 0.2863], ["O", 0.4251, 0.7549, 0.9512], ["O", 0.2127, 0.3253, 0.8263], ["O", 0.4849, 0.7036, 0.6981], ["Zr", 0.4141, 0.353, 0.8451], ["Zr", 0.2494, 0.9338, 0.9176], ["O", 0.6297, 0.1196, 0.3982], ["O", 0.3747, 0.8375, 0.2536], ["Zr", 0.084, 0.2941, 0.6931], ["O", 0.5077, 0.4882, 0.1945], ["O", 0.7497, 0.3488, 0.4502], ["Zr", 0.0019, 0.8091, 0.1295], ["O", 0.8218, 0.1148, 0.2677], ["O", 0.6007, 0.6421, 0.3594], ["O", 0.583, 0.4181, 0.9569], ["O", 0.4323, 0.9287, 0.5554], ["O", 0.6598, 0.8553, 0.4498], ["O", 0.7108, 0.1649, 0.5995], ["O", 0.0303, 0.1521, 0.3793], ["O", 0.9444, 0.2442, 0.8014], ["Zr", 0.5684, 0.0982, 0.8812], ["Zr", 0.3264, 0.7798, 0.6364], ["Zr", 0.3861, 0.2163, 0.3913], ["O", 0.7022, 0.7905, 0.678], ["O", 0.4876, 0.3735, 0.4364], ["O", 0.4379, 0.1218, 0.2507], ["O", 0.9178, 0.9477, 0.7751], ["Zr", 0.3245, 0.0647, 0.654], ["O", 0.9019, 0.0054, 0.5249], ["Zr", 0.874, 0.8427, 0.6374], ["O", 0.6015, 0.9906, 0.7305], ["O", 0.9537, 0.2933, 0.5389], ["O", 0.0018, 0.5043, 0.4405], ["O", 0.9083, 0.6876, 0.044], ["O", 0.3324, 0.6097, 0.1227], ["Zr", 0.64, 0.1177, 0.214], ["Mg", 0.5204, 0.3288, 0.102], ["O", 0.1355, 0.0736, 0.8938], ["Zr", 0.9562, 0.4959, 0.1284], ["Zr", 0.0902, 0.9904, 0.4721], ["Zr", 0.5701, 0.8158, 0.8212], ["O", 0.3704, 0.9216, 0.776], ["Zr", 0.2826, 0.9982, 0.2329], ["Zr", 0.9376, 0.0799, 0.8963], ["O", 0.1639, 0.8121, 0.0351], ["Zr", 0.9919, 0.1254, 0.1895], ["O", 0.762, 0.3988, 0.7101], ["O", 0.6587, 0.3081, 0.2159], ["Zr", 0.853, 0.4687, 0.5638], ["Zr", 0.607, 0.6865, 0.5491], ["O", 0.1002, 0.5707, 0.9043], ["O", 0.4176, 0.6793, 0.4863], ["O", 0.3513, 0.9839, 0.0543], ["O", 0.7592, 0.1456, 0.9105], ["Zr", 0.2528, 0.6498, 0.9645], ["Zr", 0.6586, 0.4561, 0.3177], ["O", 0.6556, 0.6701, 0.9061], ["O", 0.1024, 0.9359, 0.2841], ["Mg", 0.4898, 0.8705, 0.0918], ["O", 0.8122, 0.5463, 0.2586], ["O", 0.2502, 0.3092, 0.3124], ["Zr", 0.9616, 0.6735, 0.3854], ["Zr", 0.1737, 0.263, 0.0038], ["O", 0.2676, 0.0682, 0.4137], ["Mg", 0.2856, 0.4429, 0.1875], ["Zr", 0.5991, 0.3247, 0.6016], ["Zr", 0.7622, 0.3278, 0.8741], ["O", 0.9854, 0.2196, 0.034], ["O", 0.6443, 0.5106, 0.5576], ["O", 0.5867, 0.2709, 0.7883], ["O", 0.2248, 0.6185, 0.6123], ["Zr", 0.3339, 0.4948, 0.5242], ["O", 0.0512, 0.6416, 0.2237], ["O", 0.1298, 0.4223, 0.0901], ["Zr", 0.5942, 0.0105, 0.5463], ["O", 0.8482, 0.4587, 0.9753], ["O", 0.2954, 0.5372, 0.3481], ["O", 0.2141, 0.7578, 0.8034], ["O", 0.2042, 0.915, 0.5979], ["Mg", 0.8287, 0.6311, 0.8999], ["O", 0.3891, 0.1536, 0.8175], ["O", 0.0034, 0.4695, 0.6838], ["O", 0.177, 0.1332, 0.1464], ["O", 0.6302, 0.9355, 0.2007], ["O", 0.2028, 0.3691, 0.5454], ["O", 0.4573, 0.1668, 0.5671], ["O", 0.3783, 0.5305, 0.8946], ["Zr", 0.6935, 0.788, 0.2762], ["O", 0.4337, 0.4104, 0.6688], ["O", 0.9188, 0.6998, 0.7529], ["O", 0.8747, 0.8061, 0.2768], ["O", 0.8203, 0.654, 0.5086], ["O", 0.3488, 0.3232, 0.0388], ["O", 0.5688, 0.7154, 0.1494]]}, "structure_after_r2scan": {"lattice_angstrom": [[10.581, 0.181, 0.191], [0.181, 11.064, -0.147], [0.191, -0.147, 11.215]], "sites_fractional": [["O", 0.9512, 0.9981, 0.064], ["Zr", 0.8416, 0.1685, 0.4546], ["Zr", 0.5074, 0.6109, 0.9855], ["O", 0.0379, 0.7956, 0.4986], ["Zr", 0.076, 0.6221, 0.7589], ["O", 0.5665, 0.1651, 0.0605], ["O", 0.603, 0.9372, 0.9461], ["Zr", 0.094, 0.3303, 0.3951], ["O", 0.9769, 0.3289, 0.239], ["O", 0.1633, 0.1421, 0.6328], ["Zr", 0.4183, 0.6571, 0.2843], ["O", 0.4227, 0.7724, 0.9426], ["O", 0.2055, 0.3279, 0.833], ["O", 0.4952, 0.7079, 0.6847], ["Zr", 0.4052, 0.3663, 0.8467], ["Zr", 0.2545, 0.8878, 0.9228], ["O", 0.603, 0.1163, 0.3989], ["O", 0.3825, 0.8328, 0.2457], ["Zr", 0.0884, 0.3011, 0.6937], ["O", 0.4939, 0.4706, 0.2231], ["O", 0.754, 0.3402, 0.4505], ["Zr", 0.9853, 0.8298, 0.1421], ["O", 0.8276, 0.1085, 0.2766], ["O", 0.6041, 0.6429, 0.3447], ["O", 0.5671, 0.4322, 0.9522], ["O", 0.4379, 0.9262, 0.5588], ["O", 0.6551, 0.8513, 0.4252], ["O", 0.7116, 0.1601, 0.5931], ["O", 0.0385, 0.1518, 0.3761], ["O", 0.94, 0.2486, 0.7971], ["Zr", 0.5742, 0.1075, 0.8909], ["Zr", 0.3192, 0.7731, 0.6371], ["Zr", 0.4037, 0.1968, 0.4023], ["O", 0.6997, 0.8357, 0.6466], ["O", 0.4899, 0.3653, 0.4461], ["O", 0.4388, 0.1105, 0.246], ["O", 0.9197, 0.9578, 0.7699], ["Zr", 0.33, 0.0588, 0.6731], ["O", 0.9122, 0.0052, 0.5243], ["Zr", 0.8906, 0.8464, 0.6325], ["O", 0.5741, 0.0119, 0.732], ["O", 0.9608, 0.2943, 0.5403], ["O", 0.0037, 0.4962, 0.4276], ["O", 0.8356, 0.749, 0.0796], ["O", 0.3423, 0.608, 0.1244], ["Zr", 0.6411, 0.1103, 0.2171], ["Mg", 0.5351, 0.3371, 0.0998], ["O", 0.1537, 0.0459, 0.885], ["Zr", 0.9454, 0.4757, 0.1349], ["Zr", 0.1012, 0.9846, 0.4646], ["Zr", 0.5666, 0.8321, 0.8045], ["O", 0.3707, 0.908, 0.7749], ["Zr", 0.291, 0.9938, 0.2307], ["Zr", 0.9471, 0.0843, 0.8926], ["O", 0.1491, 0.7906, 0.0422], ["Zr", 0.9959, 0.1443, 0.1826], ["O", 0.7515, 0.405, 0.7006], ["O", 0.6688, 0.3022, 0.2196], ["Zr", 0.8524, 0.4718, 0.5579], ["Zr", 0.6137, 0.6998, 0.5283], ["O", 0.028, 0.5909, 0.9303], ["O", 0.4137, 0.677, 0.4825], ["O", 0.3461, 0.982, 0.0498], ["O", 0.7645, 0.1597, 0.9162], ["Zr", 0.193, 0.6007, 0.0239], ["Zr", 0.6502, 0.448, 0.3281], ["O", 0.6528, 0.6785, 0.8828], ["O", 0.1059, 0.9308, 0.2794], ["Mg", 0.5026, 0.8714, 0.0817], ["O", 0.8146, 0.5421, 0.2621], ["O", 0.2688, 0.3016, 0.3199], ["Zr", 0.976, 0.6704, 0.3805], ["Zr", 0.2221, 0.1996, 0.9857], ["O", 0.2734, 0.06, 0.4108], ["Mg", 0.3022, 0.4276, 0.199], ["Zr", 0.5993, 0.3239, 0.605], ["Zr", 0.7659, 0.3364, 0.8636], ["O", 0.0226, 0.2206, 0.0166], ["O", 0.6488, 0.5167, 0.5329], ["O", 0.5864, 0.2726, 0.7921], ["O", 0.2222, 0.6101, 0.6222], ["Zr", 0.3351, 0.4937, 0.5195], ["O", 0.0396, 0.6445, 0.1995], ["O", 0.1402, 0.4513, 0.1053], ["Zr", 0.6049, 0.9994, 0.5467], ["O", 0.8318, 0.4569, 0.9883], ["O", 0.2804, 0.5422, 0.3524], ["O", 0.1971, 0.7556, 0.7992], ["O", 0.2054, 0.9188, 0.6005], ["Mg", 0.8321, 0.6529, 0.9255], ["O", 0.3795, 0.1617, 0.8479], ["O", 0.9971, 0.4756, 0.6832], ["O", 0.1851, 0.1343, 0.1545], ["O", 0.6416, 0.9291, 0.1864], ["O", 0.205, 0.3672, 0.5444], ["O", 0.4501, 0.1686, 0.582], ["O", 0.3359, 0.5387, 0.9019], ["Zr", 0.7052, 0.7719, 0.2441], ["O", 0.4338, 0.4195, 0.6743], ["O", 0.9148, 0.7122, 0.7529], ["O", 0.8819, 0.8102, 0.3004], ["O", 0.8327, 0.6609, 0.5135], ["O", 0.3543, 0.3194, 0.0388], ["O", 0.5692, 0.7004, 0.1315]]}, "run_times": ["r²SCAN and HSE06 on the channel's crystal in our DFT code (4 atoms): 11 s on 16 vCPUs (Intel Xeon).", "melt, quench and vibrations of the glass with PET-MAD, 6 runs (104 atoms): 2,527 to 2,628 s each on 4 vCPUs (AMD EPYC).", "r²SCAN relaxation of the glass in our DFT code, 6 runs (104 atoms): 164 to 568 s each on 16 vCPUs (AMD EPYC).", "levels of the glass in our DFT code, once with HSE06 and twice with dielectric-dependent PBE0, 6 runs (104 atoms): 197 to 679 s each on 16 vCPUs (AMD EPYC, Intel Xeon).", "melt and quench of the insulator on the channel with PET-MAD, 10 runs (284 atoms): 580 to 3,036 s each on 16 vCPUs (AMD EPYC, Intel Xeon).", "r²SCAN relaxation of the stack in our DFT code, 10 runs (374 atoms): 377 to 968 s each on 16 vCPUs (Intel Xeon)."]}